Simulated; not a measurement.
{"formula": "WMo", "space_group": "P4/nmm", "property": "optical response and colour of a metal", "method": {"name": "r²SCAN", "program": "dft", "known_error": "In our tests on 21 metals, its reflectance near 633 nm missed the measured one by 4 percentage points in the median, but by 19 to 28 in copper, TiN and AuAl₂, and in an earlier test by 38 in VN."}, "notes": ["The spectrum is that of independent particles, without local fields or spin–orbit coupling. The free electrons' damping isn't calculated, but taken as 0.1 eV. The transitions between bands are smeared by 0.1 eV, and their lifetimes, which would smooth peaks and dips, are left out.", "A reflectance is a flat surface's at normal incidence, and the colour is that of its mirror reflection in daylight. They and ε are means over polarisations. The film is free-standing and has that mean ε, and the sunlight is AM1.5G. The sphere is far smaller than the wavelength, and a value for a range is a mean over photon energy.", "The lowest plasmon is taken as the first energy at which ε₁ rises through zero with an ε₂ under 2, or under 5 if that zero is sharp. The strongest peak of energy loss can lie far higher. Over 8 eV ε₁ often grazes zero, so the plasmon can be many eV wide, and another zero could have counted. Its energy hasn't been tested against measurement."], "values": {"unscreened_plasma_energy_of_free_electrons_eV": 7.42, "polarisation_of_plasmon_and_onset": "none, as they are those of the mean ε", "lowest_plasmon_eV": 10.79, "interband_onset_eV": null, "reflectance_percent": {"450 nm": 56, "550 nm": 57, "633 nm": 58, "650 nm": 57}, "permittivity_at_633_nm": {"ε1": 5.0, "ε2": 30}, "interband_ε2": {"0.5 eV": 30, "0.75 eV": 25, "1 eV": 21, "1.25 eV": 18, "1.5 eV": 20, "2 eV": 30, "3 eV": 25, "5 eV": 25}, "colour_CIELAB": {"L*": 80, "a*": 1, "b*": 2, "C*": 2}, "sunlight_absorbed_by_an_opaque_piece_percent": 36, "daylight_through_a_10_nm_film_percent": 15, "width_of_hyperbolic_range_eV": 0.0, "absorption_of_a_small_sphere_in_water_um2_per_um3": {"400 to 700 nm": 9.4, "700 to 1350 nm": 5.1}, "mean_interband_ε2_from_800_to_2500_nm": 22}, "structure": {"origin_choice": 2, "cell": {"a": 3.16, "c": 6.319}, "sites": [["W", "2c", 0.25, 0.25, 0.1259], ["Mo", "2c", 0.25, 0.25, 0.6245]], "relaxed_in": "r²SCAN", "starting_structure": "a calculated one from the Alexandria database"}, "ground_state": {"method": "r²SCAN", "program": "dft", "energy_above_hull_meV_per_atom": 7, "magnetic_order": "none"}, "notes_on_the_results": {"notes": ["The mean ε₁ first rises through zero at 1.50 eV, but with an ε₂ of 21 that is too damped to count as a plasmon. The lowest zero that is sharp, or has little loss, is the plasmon at 10.79 eV.", "Up to 8 eV, the mean ε₂ of the transitions between bands has local peaks of 30 at 2.0 eV and 25 at 5.0 eV. It is already over 1 at 0.3 eV, the lowest energy that is looked at, so no onset is given. A clear window, in which it stays under 1 just above the plasmon, is looked for only where the plasmon lies under 5 eV.", "Between 0.5 and 5 eV, a small sphere of it in water absorbs with its most prominent peak at 1.44 eV, where its cross-section for each volume is 7.4 μm² per μm³ and ε is −2.9 + 21i for the polarisation that absorbs most. By 5 eV that cross-section has risen further, to 22. The sphere's plasmon needs ε₁ near −3.5 and a small ε₂.", "From 4.71 eV to 4.81 eV, ε₁ is negative for one polarisation and positive for another, and that is the widest of several such stretches. But to count as hyperbolic it has to be larger in size than ε₂ in both, and no such range is 0.05 eV wide. Within that stretch it comes nearest at 4.76 eV, where ε is −0.85 + 24i across c and 1.1 + 26i along c.", "The remaining notes are on the crystal's structure and ground state.", "The crystal lies 7 meV per atom above another structure of this formula, one from OQMD in space group Pm-3m."]}, "run_times": {"this_property": ["r²SCAN single point with independent-particle optics (4 atoms, 968 k-points, 40 empty bands): 5.0 min on 4 vCPUs (AMD EPYC)."]}}